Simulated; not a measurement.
{"formula": "RaF2", "space_group": "Fm-3m", "property": "relaxed structure and formation energy", "method": {"name": "r²SCAN", "program": "dft", "known_error": "On oxides and halides in our tests, it missed measured formation enthalpies by 0.07 eV per atom and volumes by 1% on average."}, "notes": ["A learned potential took the relaxation's first steps, and DFT finished it. No distortion of lower symmetry was looked for, except any that an order of spins or orbitals brings, so the crystal may be unstable against one.", "The values with spin–orbit coupling rest on a further run, with no atom moved. All the others leave it out.", "The hull is built from a list of measured and predicted phases of these elements, in the same method. Most of those were relaxed by a learned potential and then loosely by DFT, which in a few left the potential's cell as it was.", "The formation energy is relative to bcc Ra and F₂ molecules.", "Nearly all the compounds of Ra from which the hull is built are copies of like elements' compounds, so a missing competing phase is likelier than usual.", "Radium has no stable isotope, so this crystal is radioactive.", "The gap of a halide in r²SCAN is typically 25 to 35% too narrow, by our tests.", "With spin–orbit coupling a gap in r²SCAN is usually too narrow, so it needn't be nearer the real one than the gap without."], "values": {"formation_energy_eV_per_atom": -4.072, "energy_above_hull_meV_per_atom": 0, "cohesive_energy_eV_per_atom": 5.15, "band_gap_eV": 6.61, "gap_is_direct": false, "least_direct_gap_eV": 6.78, "density_g_per_cm3": 6.72, "volume_Å3_per_atom": 21.75, "magnetic_order": "none", "formation_energy_with_spin_orbit_eV_per_atom": -4.069, "band_gap_with_spin_orbit_eV": 6.42, "least_direct_gap_with_spin_orbit_eV": 6.67, "dimensions_of_bonding": 3, "is_polar": false, "nearest_neighbours_Å": {"Ra–F": 2.77}, "neighbours": {"Ra": "8 F at 2.77 Å [RaF₈ cube]", "F": "4 Ra at 2.77 Å"}, "lowest_mixture_of_other_formulas": [{"formula": "Ra2F5", "space_group": "Ibam", "share_of_atoms": 0.933, "formation_energy_eV_per_atom": -3.479, "structure_is_by_analogy": true}, {"formula": "Ra", "share_of_atoms": 0.067}], "energy_above_that_mixture_meV_per_atom": -824}, "measured": ["Measured at an unlisted temperature: a = 6.368 Å (Zeitschrift für Physikalische Chemie, Abteilung B: Chemie der Elementarprozesse, Aufbau der Materie 32, 430, 1936; COD 1010655). Cells that old were often given in kX units, and so may be 0.2% too short. The relaxed volume is 1.1% larger.", "Measured: density 6.7 g/cm³ (cubic, 298 K).", "Measured: density 6.75 g/cm³ (C1).", "Measured: volume 21.52 Å³/atom (diffraction)."], "structure": {"cell": {"a": 6.391}, "sites": [["Ra", "4a", 0, 0, 0], ["F", "8c", 0.25, 0.25, 0.25]], "relaxed_in": "r²SCAN", "before_relaxation": {"source": "a measured one from the Crystallography Open Database", "space_group": "Fm-3m", "cell": {"a": 6.368}, "sites": [["Ra", "4a", 0, 0, 0], ["F", "8c", 0.25, 0.25, 0.25]]}}, "notes_on_the_results": {"notes": ["Through its 8 F, Ra shares edges with 12 Ra.", "Another structure of this formula, one built by analogy with a form of SrF₂, in space group Pnma, lies 20 meV per atom above the crystal.", "The relaxed crystal is itself among the listed phases, and the Materials Project or the COD lists a sample in its space group.", "No moments survive from a start with parallel spins.", "The band gap is indirect, from a point near k = (0.48, 0.48, 0) to Γ. The least direct gap lies at Γ. Here k is in the reciprocal axes of the conventional cell."]}, "run_times": {"relaxation_and_ground_state": ["r²SCAN single point, 3 runs (3 atoms): from 2 s (8×8×8 k-mesh) to 3 s (5×5×5 k-mesh, spin-polarised) on 4 vCPUs, summing to 7 s.", "r²SCAN relaxation (3 atoms, 5×5×5 k-mesh, 5 steps): 5 s on 4 vCPUs (Intel Xeon Platinum 8375C).", "r²SCAN single point with band energies, 2 runs (3 atoms, 5×5×5 k-mesh): 2 s (bands at 9 k-points) and 3 s (bands at 48 k-points) on 4 vCPUs (AMD EPYC).", "r²SCAN+SOC single point with band energies, 2 runs (3 atoms, 5×5×5 k-mesh): 5 s (bands at 9 k-points) and 12 s (with a search for the band edges over many further k-points) on 4 vCPUs (AMD EPYC).", "Together these used 2.3 vCPU-minutes."]}}